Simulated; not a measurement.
{"formula": "YFeC2", "space_group": "Cc", "property": "relaxed structure and formation energy", "method": {"name": "r²SCAN", "program": "dft", "known_error": "On magnetic metals in our tests, it missed measured formation enthalpies by 0.08 eV per atom and volumes by 2% on average. Its competing phases and elements may have used any of our builds. Put on one zero, their energies agreed within 0.13 meV per atom in nine of ten, but about one magnetic run in fifty ended in another state."}, "notes": ["A learned potential took the relaxation's first steps, and DFT finished it. No distortion of lower symmetry was looked for, except any that an order of spins or orbitals brings, so the crystal may be unstable against one.", "The hull is built from a list of measured and predicted phases of these elements, in the same method. Most of those were relaxed by a learned potential and then loosely by DFT, which in a few left the potential's cell as it was.", "In our tests the cohesive energies of 22 transition metals missed by 0.4 eV per atom on average, and a compound carries its elements' errors in proportion.", "A label such as C1 counts that element's sites, in the structure's order.", "The formation energy is relative to hcp Y (ferromagnetic in r²SCAN, unlike the real metal; the moments lower that metal by about 40 meV per Y atom), ferromagnetic bcc Fe and graphite.", "r²SCAN puts the magnetic metals Cr, Fe and Co too low in energy beside many of their compounds, so one that has been made can seem unstable, most of all where that element is among its competing phases. In our tests, the formation energies of CoSb, Co₂P, Zr₂Co, HfCo₂, FeGe, FeSi and Cr₃Si lay about 0.1 to 0.2 eV per atom above measured ones, but those of Pt's alloys with Cr or Fe (CrPt₃, FePt, FePt₃ and Fe₃Pt) lay about as far below.", "r²SCAN can give a metal moments that are too large, or that the real one lacks, and can choose the wrong order."], "caution": "Some of these results are doubtful; see the notes after them.", "structure": {"cell": {"a": 5.218, "b": 5.221, "c": 7.378, "beta": 101.25}, "sites": [["Y", "4a", 0, 0.0734, 0], ["Fe", "4a", 0.0432, 0.4407, 0.7063], ["C", "4a", 0.3185, 0.1917, 0.7846], ["C", "4a", 0.4727, 0.073, 0.9406]], "relaxed_in": "r²SCAN", "before_relaxation": {"source": "a calculated one from the Alexandria database", "space_group": "Cc", "cell": {"a": 5.209, "b": 5.205, "c": 7.354, "beta": 100.47}, "sites": [["Y", "4a", 0, 0.0678, 0], ["Fe", "4a", 0.053, 0.4338, 0.6987], ["C", "4a", 0.3233, 0.1868, 0.7789], ["C", "4a", 0.4795, 0.0729, 0.9359]]}}, "values": {"formation_energy_eV_per_atom": -0.288, "energy_above_hull_meV_per_atom": 23, "cohesive_energy_eV_per_atom": 6.29, "band_gap_eV": 0.0, "states_at_fermi_level_per_eV_per_atom": 0.11, "unenhanced_sommerfeld_coefficient_mJ_per_K2_per_mol_of_atoms": 0.27, "density_g_per_cm3": 5.69, "volume_Å3_per_atom": 12.32, "magnetic_order": "antiferromagnetic", "kind_of_order_is_decided_in_this_method": true, "net_moment_μB_per_formula_unit": 0.0, "dimensions_of_bonding": 3, "is_polar": true, "nearest_neighbours_Å": {"C–C": 1.41, "Fe–C": 1.92, "Y–C": 2.59}, "neighbours": {"Y": "8 C at 2.59 to 2.78 Å and 6 Fe at 2.93 to 3.07 Å", "Fe": "4 C (2 at 1.92, 1 at 1.94 and 1 at 1.96 Å) and 6 Y at 2.93 to 3.07 Å", "C1": "1 C at 1.41 Å, 2 Fe at 1.92 and 1.94 Å and 4 Y at 2.59 to 2.78 Å", "C2": "1 C at 1.41 Å, 2 Fe at 1.92 and 1.96 Å and 4 Y at 2.59 to 2.70 Å"}, "shortest_distances_of_other_pairs_Å": {"Y–Y": 3.69, "Fe–Fe": 3.69}, "lowest_mixture_of_other_formulas": [{"formula": "Y4C7", "space_group": "P2_1/c", "share_of_atoms": 0.688, "formation_energy_eV_per_atom": -0.451, "structure_is_from": "the Materials Project"}, {"formula": "Fe", "share_of_atoms": 0.25}, {"formula": "C", "share_of_atoms": 0.062}], "energy_above_that_mixture_meV_per_atom": 23}, "notes_on_the_results": {"notes": ["The states at the Fermi level are averaged over about 0.1 eV. Its bands overlap so little that this average may be what gives it most of them, so they and the Sommerfeld coefficient are only rough.", "Through its 8 C, Y shares faces with 4 Y, edges with 2 Y and 8 Fe, and corners with 8 Y. Through its 4 C, Fe shares edges with 8 Y, and corners with 4 Fe (Fe–C–Fe 146 to 149°).", "Another structure of this formula, one built by analogy with a form of TbFeC₂, in space group Amm2, lies 5 meV per atom above the crystal, which counts as a tie, and has nearly the same volume.", "It has no gap, as the valence and conduction bands overlap, by at least 0.15 eV."]}, "run_times": {"relaxation_and_ground_state": ["The learned potential PET-OMat, first guess at the structure, which DFT may not use (8 atoms): 7 s on 4 vCPUs (AMD EPYC).", "r²SCAN single point, 2 runs (8 atoms): 25 s (484 k-points, light settings) and 28 s (128 k-points, spin-polarised) on 4 vCPUs (Intel Xeon).", "r²SCAN single point, 24 runs (spin-polarised): from 7 s (8 atoms, 400 k-points, light settings) to 97 s (16 atoms, 480 k-points) on 16 vCPUs, summing to 13 min.", "r²SCAN relaxation, 5 runs (spin-polarised): from 25 s (8 atoms, 392 k-points, 6 steps) to 77 s (32 atoms, 96 k-points, 6 steps) on 16 vCPUs, summing to 3.4 min.", "r²SCAN single point with band energies, 3 runs (8 atoms, 960 k-points, spin-polarised): from 33 s (bands at 30 k-points) to 89 s (bands at 96 k-points) on 16 vCPUs, summing to 2.8 min.", "Together these used 5.2 vCPU-hours."]}}